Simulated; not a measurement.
{"formula": "Sc6PSe3S2", "space_group": "C2/m", "property": "Bader charges", "method": {"name": "r²SCAN, with Bader's analysis of the density", "program": "our DFT code", "known_error": "In our tests on over 100 crystals, our DFT code's and VASP's mean charges of an element differed by 0.01 e in the median, and by about 0.3 e at most, in perchlorates, where our DFT code's match a calculation with all the electrons."}, "notes": ["A Bader charge is not an oxidation state: in a salt it's usually smaller, and in an alloy it also counts how the atoms share the space.", "Our own script averages the atoms' charges, and gives any maximum of the density on a bond between two like atoms of a non-metal or metalloid to those atoms.", "Electrons between the atoms, as in an electride, count as an atom's unless the density has a maximum there."], "structure": {"cell": {"a": 6.529, "b": 11.314, "c": 6.623, "beta": 109.14}, "sites": [["Sc", "4i", 0.25, 0, 0.7773], ["Sc", "8j", 0.2361, 0.1622, 0.2229], ["P", "2a", 0, 0, 0], ["Se", "2d", 0, 0.5, 0.5], ["Se", "4h", 0, 0.1685, 0.5], ["S", "4g", 0, 0.3336, 0]], "relaxed_in": "r²SCAN", "starting_structure": "a calculated one from the Alexandria database"}, "values": {"mean_charges_e": {"Sc": 1.62, "P": -2.13, "Se": -1.44, "S": -1.64}, "mean_basin_volumes_Å3": {"Sc": 11.1, "P": 27.0, "Se": 29.0, "S": 25.3}}, "ground_state": {"method": "r²SCAN", "program": "our DFT code", "energy_above_hull_meV_per_atom": 20, "magnetic_order": "none"}, "run_times": {"this_property": ["Our DFT code, r²SCAN single point with Bader charges (12 atoms, 448 k-points): 18 s on 16 vCPUs (AMD EPYC)."]}}